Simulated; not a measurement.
{"formula": "Mg3AgAu2", "space_group": "P-3m1", "property": "Bader charges", "method": {"name": "r²SCAN, with Bader's analysis of the density", "program": "our DFT code", "known_error": "In our tests on over 100 crystals, our DFT code's and VASP's mean charges of an element differed by 0.01 e in the median, and by about 0.3 e at most, in perchlorates, where our DFT code's match a calculation with all the electrons."}, "notes": ["Sites are numbered by element in the order of the structure's list, and are given only where an element's atoms differ by 0.05 e or more.", "A Bader charge is not an oxidation state: in a salt it's usually smaller, and in an alloy it also counts how the atoms share the space.", "Our own script averages the atoms' charges, and gives any maximum of the density on a bond between two like atoms of a non-metal or metalloid to those atoms.", "Electrons between the atoms, as in an electride, count as an atom's unless the density has a maximum there.", "The values leave out spin–orbit coupling."], "structure": {"cell": {"a": 4.642, "c": 11.333}, "sites": [["Mg", "2c", 0, 0, 0.2473], ["Mg", "2d", "1/3", "2/3", 0.0789], ["Mg", "2d", "1/3", "2/3", 0.5807], ["Ag", "2d", "1/3", "2/3", 0.3305], ["Au", "1a", 0, 0, 0], ["Au", "1b", 0, 0, 0.5], ["Au", "2d", "1/3", "2/3", 0.8258]], "relaxed_in": "r²SCAN", "starting_structure": "a calculated one from the Alexandria database"}, "values": {"mean_charges_e": {"Mg": 1.6, "Ag": -1.03, "Au": -1.88}, "charges_of_unlike_sites_e": {"Au1": -1.74, "Au2": -2.1, "Au3": -1.85}, "mean_basin_volumes_Å3": {"Mg": 5.8, "Ag": 25.5, "Au": 31.4}}, "ground_state": {"method": "r²SCAN", "program": "our DFT code", "energy_above_hull_meV_per_atom": 0, "magnetic_order": "none"}, "run_times": {"this_property": ["Our DFT code, r²SCAN single point with Bader charges (12 atoms, 540 k-points): 33 s on 4 vCPUs (AMD EPYC)."]}}